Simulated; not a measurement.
{"film": "amorphous In–Zn oxide (In:Zn = 2:1)", "defect": "one added H", "method": "Plane-wave PAW DFT in VASP 6.6.1, with the potentials In_d, Ga_d_GW, Zn, O and H, at 450 eV, in a periodic amorphous cell of about 72 metal atoms, made self-consistent at the one k-point (¼, ¼, ¼). Each run begins with a rough one in PBEsol, which in a charged cell gives a BRMIX warning, as it starts from neutral atoms. Every run is a single point at a structure that r²SCAN relaxed in our DFT code, in a cell that a learned potential had quenched. A defect's structure is a minimum from a search about one site. It needn't be the lowest there, nor its charge the stable one. The cell has one defect for about 100 O, and a uniform background cancels any charge. Its O are matched to the perfect film's by the least movement, which also names any vacant site, and a distance from the defect is from the nearest of that site and its H. The O K edge is the absorption of X-rays by one O's 1s electron, in the dipole approximation, as the mean of three polarisations. The cell is made self-consistent, without spin, with a whole 1s electron or half of one taken from that O and from the cell, in the meta-GGA r²SCAN or LAK. With that density held, the empty levels are found at four special k-points. A line's energy is its level, plus the cost in total energy of the whole hole in the same functional, plus one constant for each method, which puts crystalline ZnO's highest peak at 537.6 eV, the median of seven published spectra, which span 1.1 eV. Lines are Gaussians, 1 eV wide at half height, and there are no vibrations or excitations of a second electron. Everything is for 528 to 548 eV. The edge is where the cross-section first reaches 0.25 Mb, the mean energy is weighted by it, and a peak is a maximum that stands out by 3% of the highest. An initial-state shift is the depth of r²SCAN's 1s level with no hole, less the mean in the perfect cell. For that, the levels of the half of the atoms that lie furthest from the defect are aligned with the perfect cell's. The O is the hydroxyl's, or at a vacancy the one within 4 Å whose level the vacancy changes most, up or down. It's compared with the O at the same site of the perfect film. A film's spectrum would be the mean over all its O. The initial-state shifts aren't corrected for the charged defect's periodic images or background. In, Ga and Zn count as bonded to O within 2.65, 2.35 and 2.5 Å, and to H within 2.45, 2.2 and 2.25, and H to O within 1.3.", "film's_making": "The film is modelled by 8 cubic, periodic and stoichiometric cells of 168 atoms, with no surface and no hydrogen of their own. A learned potential cooled each from a melt, at 30 K/ps from 1,900 to 700 K, at no pressure. Most compositions were cooled more slowly, but those like this one then tend to crystallise. r²SCAN relaxed the cells to zero pressure, though a cube keeps a shear stress of about 1 GPa, and aged them: it put a vacancy (neutral, and +2) or a proton at each O, or a hydride beside each metal atom, relaxed, undid that and relaxed again, and kept any form that was over 0.04 eV lower with no O–O or metal–metal bond. A wider search can still find lower ones. A sputtered or ALD film isn't made so, and its structure may differ.", "known_errors": "At three sites in r²SCAN with a whole hole, a 3×3×3 mesh in place of the four k-points changed the cross-section by 1% on average, and moved the edge and peaks by at most 0.1 eV, though a faint peak can come or go. No larger cell was tried, and no second code has repeated a spectrum.", "lab_check": "Six measured peaks of crystalline β-Ga₂O₃, In₂O₃ and Mg(OH)₂ were compared with our nearest ones. On the scale that we had fixed beforehand, from the highest peaks of ZnO and MgO, r²SCAN's with a whole hole were 1.0 eV off on average, or 30% of the peaks' spacing, which misses our bar of 15%. That matched different peaks of MgO, so after seeing the spectra we set the scale here on ZnO alone. On it the miss is 0.5 eV (15%) with a whole hole in either functional, which is no fresh test. Half a hole does as well on the oxides, but gives no separate first peak in the hydroxide. The heights weren't checked, and we found no measured spectrum of a film like these or of a defect.", "series": "O K edges: added H atoms in amorphous In–Zn oxide (In:Zn = 2:1)", "cell": {"name": "cell 6, site 158", "atoms_with_no_defect": "In48 Zn24 O96", "side_Å": 13.01, "film's_density_g/cm³": 6.48}, "charge": "+1", "hydrogen_is": "a hydroxyl", "atoms_within_4_Å_of_the_defect_or_described_below,_by_their_numbers_in_this_cell,_xyz_in_Å": "H 168: 0.00 0.00 0.00; O 134: -0.49 -0.82 -0.19; Zn 55: 1.25 -1.82 -0.81; O 94: 2.47 -0.30 -0.72; O 118: -2.00 1.46 -0.78; O 158: 1.41 -0.67 2.11; In 29: -1.93 -0.26 -1.97; In 1: -0.24 -2.00 1.92; In 8: -2.71 0.32 0.86; O 78: 0.67 2.68 0.76; In 27: -0.56 2.97 -0.95; O 128: -2.14 -1.14 2.18; O 82: -0.31 0.07 -3.29; Zn 54: -0.24 2.27 2.46; O 127: 1.26 2.56 -1.87; O 131: 0.86 -3.25 0.61; In 11: 3.29 -0.50 1.25; O 115: -2.12 1.54 2.57; In 22: 2.70 2.53 -0.19; O 156: 1.22 -2.92 -2.36; O 145: -1.95 -2.20 -2.64", "O": "atom 134", "is": "a hydroxyl's O", "neighbours_(and_how_many_O_each_metal_has)": "Zn at 2.11 Å (4 O), In at 2.35 Å (6 O), In at 2.44 Å (6 O); H at 0.972 Å", "from_the_defect_Å": 0.97, "in_the_perfect_film": "Zn at 2.02 Å (4 O), In at 2.20 Å (6 O), In at 2.20 Å (5 O), In at 2.34 Å (6 O)", "moved_from_there_Å": 0.32, "initial-state_shift_in_r²SCAN_eV": 1.1, "of_which_the_change_from_the_perfect_film_eV": 1.39, "absorption_in_the_perfect_film": {"cross-section_in_Mb_at_every_0.5_eV_from_528_eV": {"r²SCAN, whole hole": "0.00 0.00 0.00 0.00 0.02 0.06 0.16 0.31 0.45 0.58 0.78 0.99 1.06 0.90 0.71 0.67 0.72 0.82 0.85 0.70 0.61 0.67 0.70 0.61 0.55 0.47 0.38 0.32 0.31 0.29 0.29 0.29 0.28 0.29 0.31 0.31 0.33 0.34 0.33 0.33 0.33", "r²SCAN, half a hole": "0.00 0.00 0.01 0.02 0.06 0.13 0.23 0.33 0.40 0.52 0.75 1.02 1.09 0.93 0.79 0.78 0.89 1.05 0.99 0.84 0.84 0.93 0.94 0.85 0.73 0.58 0.48 0.43 0.38 0.36 0.35 0.33 0.33 0.35 0.34 0.36 0.37 0.37 0.37 0.37 0.38", "LAK, whole hole": "0.00 0.00 0.00 0.00 0.02 0.07 0.17 0.31 0.45 0.60 0.80 1.02 1.08 0.90 0.69 0.64 0.69 0.78 0.81 0.66 0.58 0.64 0.66 0.58 0.52 0.46 0.37 0.32 0.31 0.30 0.29 0.28 0.27 0.28 0.29 0.30 0.33 0.34 0.32 0.31 0.32"}, "peaks_in_eV_(and_Mb)": {"r²SCAN, whole hole": "533.9 (1.07), 536.8 (0.86), 538.8 (0.70)", "r²SCAN, half a hole": "533.8 (1.10), 536.6 (1.06), 538.8 (0.96)", "LAK, whole hole": "533.9 (1.09), 536.8 (0.82), 538.8 (0.67)"}, "edge_eV": {"r²SCAN, whole hole": 531.32, "r²SCAN, half a hole": 531.1, "LAK, whole hole": 531.3}, "mean_energy_eV": {"r²SCAN, whole hole": 538.02, "r²SCAN, half a hole": 538.19, "LAK, whole hole": 537.97}}, "absorption_with_the_defect": {"cross-section_in_Mb_at_every_0.5_eV_from_528_eV": {"r²SCAN, whole hole": "0.00 0.00 0.00 0.00 0.00 0.00 0.00 0.01 0.03 0.08 0.18 0.36 0.65 0.97 1.35 1.62 1.38 1.09 0.89 0.73 0.64 0.71 0.74 0.65 0.62 0.67 0.63 0.51 0.44 0.42 0.41 0.39 0.39 0.38 0.34 0.31 0.32 0.34 0.36 0.36 0.38", "r²SCAN, half a hole": "0.00 0.00 0.00 0.00 0.00 0.00 0.00 0.01 0.04 0.09 0.18 0.27 0.36 0.48 0.76 1.13 1.28 1.24 1.19 1.05 0.99 1.02 0.91 0.83 0.91 0.97 0.84 0.67 0.58 0.53 0.50 0.49 0.48 0.45 0.40 0.37 0.39 0.42 0.41 0.42 0.44", "LAK, whole hole": "0.00 0.00 0.00 0.00 0.00 0.00 0.00 0.01 0.03 0.09 0.20 0.40 0.73 1.05 1.34 1.55 1.36 1.10 0.87 0.68 0.58 0.62 0.70 0.64 0.59 0.63 0.63 0.52 0.43 0.41 0.41 0.40 0.39 0.38 0.34 0.30 0.30 0.32 0.35 0.35 0.36"}, "peaks_in_eV_(and_Mb)": {"r²SCAN, whole hole": "535.5 (1.62), 538.8 (0.75), 540.6 (0.68)", "r²SCAN, half a hole": "536.0 (1.28), 540.4 (0.97)", "LAK, whole hole": "535.5 (1.55), 539.0 (0.70), 540.7 (0.65)"}, "edge_eV": {"r²SCAN, whole hole": 533.22, "r²SCAN, half a hole": 533.39, "LAK, whole hole": 533.16}, "mean_energy_eV": {"r²SCAN, whole hole": 538.91, "r²SCAN, half a hole": 539.55, "LAK, whole hole": 538.83}}, "change_from_the_perfect_film_eV": {"edge": {"r²SCAN, whole hole": 1.9, "r²SCAN, half a hole": 2.3, "LAK, whole hole": 1.86}, "mean energy": {"r²SCAN, whole hole": 0.88, "r²SCAN, half a hole": 1.37, "LAK, whole hole": 0.87}}, "run_times": ["r²SCAN ground state, with core levels and field gradients, in VASP, 2 runs (168 to 169 atoms): 519 to 589 s each on 16 vCPUs (Intel Xeon).", "r²SCAN single point with a core hole, and its absorption at that density, in VASP, 2 runs (168 to 169 atoms): 2,282 to 2,566 s each on 16 vCPUs (AMD EPYC).", "r²SCAN single point with half a core hole, and its absorption at that density, in VASP, 2 runs (168 to 169 atoms): 1,873 to 2,291 s each on 16 vCPUs (AMD EPYC).", "LAK single point with a core hole, and its absorption at that density, in VASP, 2 runs (168 to 169 atoms): 2,510 to 2,527 s each on 16 vCPUs (AMD EPYC, Intel Xeon).", "LAK ground state, with core levels and field gradients, in VASP, 2 runs (168 to 169 atoms): 681 to 744 s each on 16 vCPUs (Intel Xeon)."]}